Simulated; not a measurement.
{"formula": "Rb2Pd2US4", "space_group": "C2/m", "property": "band gap", "method": {"name": "HSE06, without phonons or spin–orbit coupling", "program": "dft", "known_error": "We have no test on such magnets, and in our tests on four magnetic dioxides of actinides HSE06 missed the measured gap by 0.3 eV on average."}, "notes": ["Whether the gap is direct is judged in the zone of the magnetic cell, which is twice as large as the crystal's primitive cell and folds its bands.", "HSE06 with spin–orbit coupling isn't set up here for magnets.", "Spin–orbit coupling, which is left out, splits a partly filled f shell, and may change this gap markedly.", "The remaining notes are on the crystal's structure and ground state.", "A partly filled 5f shell has several states in r²SCAN, and a calculation can end in one that is up to 0.1 eV per atom above the lowest, with another gap and another ranking of the magnetic orders. In our tests, r²SCAN's volumes for metals with moments on uranium ran from 4% too small to 7% too large.", "DFT can miss strong correlation in the 5f bands of uranium, so the real states at the Fermi level may be quite different.", "r²SCAN can give a metal moments that are too large, or that the real one lacks, and can choose the wrong order."], "caution": "Some of these results are doubtful; see the notes after them.", "values": {"band_gap_eV": 0.08, "gap_type": "indirect", "least_direct_gap_eV": 0.29, "band_gap_with_spin_orbit_eV": null}, "structure": {"cell": {"a": 14.662, "b": 4.013, "c": 7.833, "beta": 109.26}, "sites": [["Rb", "4i", 0.1355, 0, 0.5692], ["Pd", "4i", 0.3127, 0, -0.0102], ["U", "2a", 0, 0, 0], ["S", "4i", 0.188, 0, 0.1755], ["S", "4i", 0.4836, 0, 0.2216]], "relaxed_in": "r²SCAN", "starting_structure": "a calculated one from the Alexandria database"}, "ground_state": {"method": "r²SCAN", "program": "dft", "energy_above_hull_meV_per_atom": 40, "band_gap_eV": 0.0, "band_gap_with_spin_orbit_eV": 0.0, "magnetic_order": "antiferromagnetic"}, "notes_on_the_results": {"notes": ["The moments change markedly in HSE06: one on U is 1.32 μB and has turned over, against 1.38 μB in r²SCAN.", "The remaining notes are on the crystal's structure and ground state.", "The ground state's moments on uranium are the spins alone, without the orbital moments that spin–orbit coupling brings. The real moments on uranium, and their order, may be quite different, and in many such metals they vanish.", "Spin–orbit coupling takes the ground state's density of states at the Fermi level from 0.22 to 0.33 per eV per atom."]}, "run_times": {"this_property": ["HSE06 single point with band energies, 3 runs (18 atoms, 36 k-points, spin-polarised): from 44 min (bands at 10 k-points) to 48 min (bands at 7 k-points) on 32 vCPUs (Intel Xeon), summing to 2.3 h.", "PBEsol+U single point, 2 runs (18 atoms, 8 k-points, spin-polarised): 15 s to 6.0 min each on 4 vCPUs (Intel Xeon).", "PBEsol+U search for the lowest filling of the orbitals (18 atoms, 8 k-points, spin-polarised, light settings): 5.3 min on 4 vCPUs (Intel Xeon).", "Together these used 75 vCPU-hours."]}}